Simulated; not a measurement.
{"formula": "Y4Pd3Ge", "space_group": "Pmm2", "property": "surface energy and work function", "of": {"face": "(0 0 1)", "terminations": ["Y, with Pd at 0.59 Å, Pd at 2.39 Å, Y at 2.96 Å and Y at 5.37 Å beneath it as cut", "Y, with Pd at 0.63 Å and Ge at 2.38 Å beneath it as cut"]}, "method": {"name": "r²SCAN on a slab", "program": "dft", "known_error": "In our r²SCAN tests, work functions were 0.2 eV too low on average and up to 0.7 (37 faces of 16 crystals), and five elements' mean surface energies within 21% of measurement; compounds' are untested."}, "notes": ["The surface stress is rough: in our test on one face of a metal, it went from 0.8 to 1.9 N/m with the mesh and the thickness.", "The cut breaks 11.8 Y–Pd (2.95 to 2.99 Å) bonds per nm², for the two new faces together.", "The slab's two sides differ, so its energy and stress are their means, and any pair of numbers is in the order of the terminations.", "The slab is bare and stoichiometric. A learned potential (PET-OMat) chose its cut and starting positions, from which r²SCAN relaxed it, with its middle held. A reconstruction may have been missed, and no other thickness was tried."], "values": {"mean_surface_energy_J_per_m2": 1.0, "work_function_eV": [3.02, 3.18], "mean_tensile_surface_stress_averaged_over_directions_N_per_m": 1.4, "outer_atoms_move_out_from_slab_middle_A": [{"Y": -0.13}, {"Y": -0.05}]}, "structure": {"cell": {"a": 3.902, "b": 4.343, "c": 10.699}, "sites": [["Y", "1a", 0, 0, 0], ["Y", "1b", 0, 0.5, 0.2773], ["Y", "1c", 0.5, 0, 0.498], ["Y", "1d", 0.5, 0.5, 0.7749], ["Pd", "1a", 0, 0, 0.7217], ["Pd", "1b", 0, 0.5, 0.5534], ["Pd", "1c", 0.5, 0, 0.2185], ["Ge", "1d", 0.5, 0.5, 0.0546]], "relaxed_in": "r²SCAN", "starting_structure": "a calculated one from the Alexandria database", "slab": {"atoms": 8, "thickness_A": 10.7, "surface_cell": {"a": 3.9, "b": 4.34, "gamma": 90.0}}}, "ground_state": {"method": "r²SCAN", "program": "dft", "energy_above_hull_meV_per_atom": 24, "magnetic_order": "none"}, "notes_on_the_results": {"notes": ["Another cut of this face gives 0.93 J/m², as the mean of its two sides."]}, "run_times": {"this_property": ["The learned potential PET-OMat, first guess at the structure, which DFT may not use (8 atoms): 8 s on 4 vCPUs (AMD EPYC).", "The learned potential PET-OMat, screening and relaxations of candidate slabs, 3 runs (at most 112 atoms): from 21 s (1 face) to 2.1 min (13 faces) on 16 vCPUs (Intel Xeon), summing to 3.1 min.", "r²SCAN relaxation in a fixed cell, 5 runs (cell with vacuum): from 13 s (8 atoms, 90 k-points, 4 steps) to 3.4 min (24 atoms, 40 k-points, 4 steps) on 16 vCPUs, summing to 6.3 min.", "r²SCAN single point, 2 runs (8 atoms, 182 k-points, cell with vacuum): 49 to 52 s each on 4 vCPUs (Intel Xeon).", "r²SCAN single point, 6 runs: from 31 s (8 atoms, 1,274 k-points) to 60 s (8 atoms, 1,190 k-points) on 16 vCPUs, summing to 4.3 min.", "Together these used 3.8 vCPU-hours.", "These runs were for 5 cuts of its faces together."]}}